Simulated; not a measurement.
{"formula": "CrI2F2", "space_group": "Cmmm", "property": "relaxed structure and formation energy", "method": {"name": "r²SCAN+U+rVV10 (U = 1 eV on Cr)", "program": "dft", "known_error": "On oxides and halides with a U in our tests, it missed measured formation enthalpies by 0.03 eV per atom and volumes by 2% on average; but in 131 F-rich crystals, r²SCAN+rVV10, mostly without a U, made every volume smaller than the measured one, by 6% on average. Its competing phases and elements may have used any of our builds. Put on one zero, their energies agreed within 0.13 meV per atom in nine of ten, but about one magnetic run in fifty ended in another state."}, "notes": ["A learned potential took the relaxation's first steps, and DFT finished it. No distortion of lower symmetry was looked for, except any that an order of spins or orbitals brings, so the crystal may be unstable against one.", "The values with spin–orbit coupling rest on a further run, with no atom moved and the spins started along c. All the others leave it out.", "The hull is built from a list of measured and predicted phases of these elements, in the same method. Most of those were relaxed by a learned potential and then loosely by DFT, which in a few left the potential's cell as it was.", "The energies of the metals with a U, and of O₂, F₂ and Cl₂, each have a shift that is fitted to measured formation enthalpies.", "In our tests on fluorides of Cr and Co, the method favoured the metal's higher valence by about 0.2 eV per metal atom, which bears on the energy above the hull.", "The states at the Fermi level are averaged over about 0.1 eV.", "The formation energy is relative to Cr's fitted energy, solid I₂ and F₂'s fitted energy.", "Our list of phases has no other structure of this formula, so none was compared.", "r²SCAN+U+rVV10 can choose the wrong magnetic order, or give one to a crystal that really has none."], "caution": "Some of these results are doubtful; see the notes after them.", "values": {"formation_energy_eV_per_atom": -1.651, "energy_above_hull_meV_per_atom": 124, "band_gap_eV": 0.0, "states_at_fermi_level_per_eV_per_atom": 0.19, "unenhanced_sommerfeld_coefficient_mJ_per_K2_per_mol_of_atoms": 0.46, "density_g_per_cm3": 4.85, "volume_Å3_per_atom": 23.54, "magnetic_order": "antiferromagnetic", "kind_of_order_is_decided_in_this_method": true, "net_moment_μB_per_formula_unit": 0.0, "formation_energy_with_spin_orbit_eV_per_atom": -1.648, "band_gap_with_spin_orbit_eV": 0.0, "states_at_fermi_level_with_spin_orbit_per_eV_per_atom": 0.19, "dimensions_of_bonding": 1, "is_polar": false, "nearest_neighbours_Å": {"Cr–F": 1.96, "Cr–I": 2.76}, "neighbours": {"Cr": "4 F at 1.96 Å and 2 I at 2.76 Å [CrF₄I₂ octahedron, angles 77 to 103°]", "I": "1 Cr at 2.76 Å and 2 I at 3.07 Å", "F": "2 Cr at 1.96 Å (103° apart)"}, "shortest_distances_of_other_pairs_Å": {"Cr–Cr": 3.07}, "lowest_mixture_of_other_formulas": [{"formula": "CrF3", "space_group": "R-3c", "share_of_atoms": 0.533, "formation_energy_eV_per_atom": -3.045, "structure_is_from": "the Materials Project"}, {"formula": "CrI3", "space_group": "P3_112", "share_of_atoms": 0.267, "formation_energy_eV_per_atom": -0.566, "structure_is_from": "the Materials Project"}, {"formula": "I2", "share_of_atoms": 0.2}], "energy_above_that_mixture_meV_per_atom": 124}, "structure": {"cell": {"a": 8.18, "b": 9.373, "c": 3.071}, "sites": [["Cr", "2a", 0, 0, 0], ["I", "4i", 0, 0.2944, 0], ["F", "4h", 0.1481, 0, 0.5]], "relaxed_in": "r²SCAN+U+rVV10 (U = 1 eV on Cr)", "before_relaxation": {"source": "a calculated one, made by putting other elements into a structure from the Materials Project or the Crystallography Open Database and relaxing it with the learned potential PET-OMat", "space_group": "Cmmm", "cell": {"a": 8.96, "b": 9.969, "c": 3.078}, "sites": [["Cr", "2a", 0, 0, 0], ["I", "4i", 0, 0.2872, 0], ["F", "4h", 0.1403, 0, 0.5]]}}, "notes_on_the_results": {"notes": ["Through its 2 I and 4 F, Cr shares edges with 2 Cr.", "The strongest bonds, judged by their lengths, form chains, and the shortest contact between those is I–F at 3.79 Å.", "Occupations of the d shells' natural orbitals, out of 1 for each spin, with U = 1 eV on Cr: Cr, majority 0.98 × 3, 0.50, 0.22 and minority 0.23, 0.17, 0.07 × 2, 0.06.", "The electrons with a U may settle in several states, and this is the lowest that a search found in this cell.", "The crystal comes out as a metal with its U, which suits insulators: a U favours moments, and an order of charges or orbitals that would open a gap can be missed."]}, "run_times": {"relaxation_and_ground_state": ["r²SCAN+U+rVV10 single point, 23 runs: from 4 s (5 atoms, 168 k-points, light settings) to 71 s (20 atoms, 48 k-points, spin-polarised, light settings) on 4 vCPUs, summing to 6.3 min.", "r²SCAN+U+rVV10 single point, 3 runs (spin-polarised, light settings): from 6 s (10 atoms, 80 k-points) to 21 s (20 atoms, 54 k-points) on 16 vCPUs, summing to 34 s.", "r²SCAN+U+rVV10 search for the lowest filling of the orbitals, 2 runs (spin-polarised, light settings): 10 s (10 atoms, 12 k-points) and 21 s (5 atoms, 45 k-points) on 4 vCPUs.", "r²SCAN+U+rVV10 relaxation, 3 runs (spin-polarised): from 50 s (5 atoms, 300 k-points, 8 steps) to 2.3 min (20 atoms, 40 k-points, 12 steps) on 4 vCPUs, summing to 4.5 min.", "r²SCAN+U+rVV10 relaxation, 3 runs (spin-polarised): from 19 s (10 atoms, 160 k-points, 6 steps) to 25 s (5 atoms, 720 k-points, 7 steps) on 16 vCPUs (AMD EPYC), summing to 66 s.", "r²SCAN+U+rVV10 relaxation, 3 runs (spin-polarised): from 4 s (20 atoms, 90 k-points, 2 steps) to 7 s (20 atoms, 90 k-points, 8 steps) on one H100 GPU, summing to 16 s.", "r²SCAN+U+rVV10 relaxation, 2 runs (20 atoms, spin-polarised): 13 min (40 k-points, 12 steps) and 33 min (90 k-points, 13 steps) on 16 vCPUs (AMD EPYC).", "r²SCAN+U+rVV10 relaxation (20 atoms, 90 k-points, spin-polarised, 2 steps): 5.9 min on 32 vCPUs (Intel Xeon).", "r²SCAN+U+rVV10 single point (20 atoms, 90 k-points, spin-polarised): 2.1 min on 16 vCPUs (AMD EPYC).", "r²SCAN+U+rVV10 single point with band energies (10 atoms, 390 k-points, bands at 198 k-points, spin-polarised): 65 s on 4 vCPUs (Intel Xeon Platinum 8488C).", "r²SCAN+U+rVV10 single point with density of states (10 atoms, 108 k-points, 864-point k-mesh for the density of states, spin-polarised): 48 s on 4 vCPUs (Intel Xeon Platinum 8488C).", "r²SCAN+U+rVV10+SOC single point with density of states (10 atoms, 108 k-points, 864-point k-mesh for the density of states): 55 s on 16 vCPUs (AMD EPYC).", "Together these used 18 vCPU-hours and 16 s of an H100."]}}